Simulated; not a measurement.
{"formula": "TlBr2F", "space_group": "C2/m", "property": "relaxed structure and formation energy", "method": {"name": "r²SCAN+rVV10", "program": "our DFT code", "known_error": "On layered crystals in our tests, it missed measured formation enthalpies by 0.08 eV per atom and volumes by 1.9% on average. Its competing phases and elements may have used any of our builds. Put on one zero, their energies agreed within 0.13 meV per atom in nine of ten, but about one magnetic run in fifty ended in another state."}, "notes": ["A learned potential took the relaxation's first steps, and DFT finished it. No distortion of lower symmetry was looked for, except any that an order of spins or orbitals brings, so the crystal may be unstable against one.", "The values with spin–orbit coupling rest on a further run, with no atom moved. All the others leave it out. In our tests on six compounds, our DFT code and VASP differed by 0.01 eV per atom on average in the coupling's effect on the formation energy.", "The hull is built from a list of measured and predicted phases of these elements, in the same method. Most of those were relaxed by a learned potential and then loosely by DFT, which in a few left the potential's cell as it was.", "Without spin–orbit coupling, which lowers free atoms of Tl, Pb, Bi and Po, the cohesive energy is too high.", "The formation energy is relative to hcp Tl, solid Br₂ and F₂ molecules.", "The gap of a halide in r²SCAN+rVV10 is typically 25 to 35% too narrow, by our tests."], "caution": "Some of these results are doubtful; see the notes after them.", "structure": {"cell": {"a": 6.929, "b": 10.803, "c": 6.582, "beta": 107.95}, "sites": [["Tl", "4g", 0, 0.1647, 0], ["Br", "8j", 0.2393, 0.1689, 0.741], ["F", "4i", 0.1589, 0, 0.1794]], "relaxed_in": "r²SCAN+rVV10", "before_relaxation": {"source": "a calculated one, made by putting other elements into a structure from the Materials Project or the Crystallography Open Database and relaxing it with the learned potential PET-OMat", "space_group": "C2/m", "cell": {"a": 7.187, "b": 10.933, "c": 7.202, "beta": 106}, "sites": [["Tl", "4g", 0, 0.1665, 0], ["Br", "8j", 0.2398, 0.1765, 0.757], ["F", "4i", 0.1512, 0, 0.1608]]}}, "values": {"formation_energy_eV_per_atom": -1.03, "energy_above_hull_meV_per_atom": 43, "cohesive_energy_eV_per_atom": 2.58, "band_gap_eV": 1.87, "gap_is_direct": false, "least_direct_gap_eV": 2.04, "density_g_per_cm3": 5.43, "volume_Å3_per_atom": 29.3, "magnetic_order": "none", "formation_energy_with_spin_orbit_eV_per_atom": -1.007, "band_gap_with_spin_orbit_eV": 1.86, "least_direct_gap_with_spin_orbit_eV": 2.01, "dimensions_of_bonding": 2, "is_polar": false, "nearest_neighbours_Å": {"Tl–F": 2.23, "Tl–Br": 2.72}, "neighbours": {"Tl": "2 F at 2.23 Å (74° apart) and 4 Br (2 at 2.72 and 2 at 2.74 Å) [TlF₂Br₄ octahedron, angles 74 to 98°]", "Br": "2 Tl at 2.72 and 2.74 Å (92° apart)", "F": "2 Tl at 2.23 Å (106° apart)"}, "shortest_distances_of_other_pairs_Å": {"Tl–Tl": 3.56}, "lowest_mixture_of_other_formulas": [{"formula": "TlBr3", "space_group": "C2/m", "share_of_atoms": 0.667, "formation_energy_eV_per_atom": -0.577, "structure_is_by_analogy": true}, {"formula": "TlF3", "space_group": "Pnma", "share_of_atoms": 0.333, "formation_energy_eV_per_atom": -2.064, "structure_is_from": "the Materials Project"}], "energy_above_that_mixture_meV_per_atom": 43}, "notes_on_the_results": {"notes": ["In a separate calculation of its elastic constants at 0 K, a strain lowered the structure's energy, so it came out mechanically unstable. These values are for it undistorted.", "Through its 4 Br and 2 F, Tl shares edges with 3 Tl.", "The strongest bonds, judged by their lengths, form layers, and the shortest contact between those is Br–Br at 3.67 Å.", "Another structure of this formula, one from Alexandria in space group Immm, lies 33 meV per atom below the crystal. That structure has a formation energy of −1.062 eV per atom and 26.7 Å³ per atom, and is listed with 4 atoms in its primitive cell. On its own mesh of k-points, that structure's gap is 1.5 eV in r²SCAN+rVV10.", "No moments survive from a start with parallel spins.", "The band gap is indirect, from the zone-boundary point k = (0, 1, 0) to Γ. The least direct gap lies at Γ. Here k is in the reciprocal axes of the conventional cell."]}, "run_times": {"relaxation_and_ground_state": ["Our DFT code, r²SCAN+rVV10 single point, 2 runs (8 atoms): 4 s (3×3×3 k-mesh) and 9 s (45 k-points, spin-polarised) on 4 vCPUs (AMD EPYC).", "Our DFT code, r²SCAN+rVV10 relaxation, 2 runs (8 atoms): 9 s (45 k-points, 9 steps) and 10 s (180 k-points, 5 steps) on 16 vCPUs (AMD EPYC).", "Our DFT code, r²SCAN+rVV10 single point with band energies (8 atoms, 45 k-points, bands at 75 k-points): 6 s on 16 vCPUs (AMD EPYC).", "Our DFT code, r²SCAN+rVV10 single point with band energies, 2 runs (8 atoms, 45 k-points): 7 s (bands at 21 k-points) and 7 s (bands at 10 k-points) on 4 vCPUs (AMD EPYC).", "Our DFT code, r²SCAN+rVV10+SOC single point with band energies (8 atoms, 3×3×3 k-mesh, bands at 11 k-points): 7 s on 16 vCPUs (AMD EPYC).", "Together these used 10 vCPU-minutes."]}}